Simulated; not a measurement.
{"material": "amorphous SiO₂/largely crystalline HfO₂ with an oxide layer of 50% Ce and 50% Ga", "family": "dipole layers between amorphous silica and largely crystalline hafnia", "design": {"dopant": "Ce", "codopant": "Ga", "share": 50}, "added_cations_1e14_per_cm2": {"Ce": 3.63, "Ga": 3.63}, "method": "Learned potentials made this structure. NEP89 quenched the two films, and PET-MAD relaxed them, and then, with every mass set to 25 u, melted the middle of the stack at 5000 K, held it at 3200 K for 4.5 ps, cooled it to 1400 K in 9 ps and then to 100 K, and relaxed it. r²SCAN at 500 eV (PAW, Γ point, dipole correction) then relaxed it for up to 12 steps, towards 0.12 eV/Å. Atoms tagged 0 stayed where the potentials put them, and those tagged 2 moved as one body. The undoped stacks' and crystalline oxides' values were calculated beforehand in the DFT code, with the same PAW files. A threshold shift is the vacuum step of a blank, which is the same stack with a layer of HfO₂, less this stack's.", "check_against_measurements": "This method missed its check: for six elements, differences between mean shifts were 0.32 V off, where 0.25 was allowed and predicting no change gives 0.44. That supports a large change's direction, and not its size. The other quantities are unchecked. No measured shift was compared for Ce. No measured shift was compared for Ga.", "limits": "There is no silicon channel, gate metal or fixed charge, and the layer was put at the interface by hand. The potentials have no explicit long-range electrostatics. PET-MAD's energies favour large dipoles more than r²SCAN's do, so it probably exaggerates differences between layers. The slab's free faces can set its gap. The melt's height is fixed by an assumed volume for each oxide, which the added thickness mostly repeats.", "note": "This is one small glass. Its step scatters from glass to glass by 0.6 to 1.2 V, depending on the layer, so only the mean of many is a prediction. A state's shares are as the DFT code divides it among the atoms, and another division would give other shares.", "zero_of_the_shifts": "The blank only adds HfO₂ to HfO₂, which should shift nothing, yet its vacuum step lies 0.26 ± 0.05 V from that of the stack with no layer, for an unknown cause. So the zero of these shifts is unsure by about that much, and those from the blank were mostly more negative than the measured ones. This layer's mean shift is negative from the blank and positive from the stack with no layer, so the calculation doesn't show which way it moves a threshold.", "threshold_shift_of_all_cells_V": {"mean": -0.253, "standard_error": 0.059, "cells": 126, "mean_from_the_stack_with_no_layer": 0.024}, "r2SCAN": {"vacuum_step_hafnia_less_silica_eV": -1.408, "slab_gap_eV": 1.404, "highest_filled_state_shares": {"O": 0.94, "Si": 0.0, "Hf": 0.04, "Ce": 0.01, "Ga": 0.01}, "lowest_empty_state_shares": {"O": 0.03, "Si": 0.0, "Hf": 0.0, "Ce": 0.97, "Ga": 0.0}, "threshold_shift_V": -0.267, "largest_force_left_eV_per_angstrom": 0.098, "dopants": {"Ce": {"effective_coordination_number": 4.65, "oxygen_bond_angstrom": 2.202, "share_of_its_oxygens_on_Si": 0.53, "share_of_its_oxygens_on_Hf": 0.47}, "Ga": {"effective_coordination_number": 4.2, "oxygen_bond_angstrom": 1.862, "share_of_its_oxygens_on_Si": 0.27, "share_of_its_oxygens_on_Hf": 0.67}}, "Si_O_Si_bridges": 40, "oxygens_on_one_Si": 16, "O_O_bonds": 0}, "structure_from_the_learned_potentials": {"cell_angstrom": [10.5, 10.5, 29.0], "elements": "O O O Si O O O Si Si Si O O O O Si O O O O O O O O O O Si Si O O O Si Si O Si O O Si O O O Si Si Si O Si O O Si O O O O O O O O Si O Si O O Si Si O Si O Si Si O Si O O O Hf O O Hf O O Hf O O O Hf O O Hf Hf Hf O O Hf Hf O O O Hf Hf O O O O O O O Hf O Hf Hf Hf O O O O O O O Hf O O Hf O O Hf O Hf O O O Hf Hf O Hf O O O O O O O O Hf Hf O O O O Ce O Ga O O Ce O O O O O O O Ga Ce Ga Ga Ce O", "tags": "1001110110101101100000101001101011100010000010100111001000101100001101112212211111121222211122112122221221111212122211112211211111112121122221211111111111111111111111", "positions_angstrom": [[6.897, 9.618, 9.732], [8.244, 7.063, 5.187], [1.873, 1.411, 7.006], [1.925, 3.432, 14.279], [6.961, 7.826, 15.37], [2.643, 6.337, 10.099], [1.326, 9.439, 7.275], [3.827, 6.757, 11.175], [9.941, 2.62, 9.679], [7.905, 9.722, 8.482], [9.205, 7.36, 13.351], [9.821, 8.393, 6.465], [5.644, 10.22, 11.929], [1.914, 3.716, 12.679], [4.308, 3.884, 6.395], [2.792, 1.472, 11.407], [5.674, 3.406, 10.207], [9.495, 9.501, 8.812], [7.973, 9.884, 5.272], [5.726, 4.216, 5.672], [7.394, 2.097, 5.539], [3.8, 10.243, 7.5], [9.178, 1.61, 10.784], [7.485, 3.846, 7.589], [7.694, 5.992, 9.486], [7.238, 3.66, 5.976], [0.405, 1.994, 6.756], [0.848, 2.864, 10.383], [7.058, 4.445, 12.261], [1.698, 5.361, 7.742], [9.664, 8.853, 13.634], [2.68, 9.256, 8.123], [3.186, 3.84, 10.379], [2.292, 10.417, 11.105], [9.047, 9.805, 12.404], [7.784, 0.582, 7.602], [1.443, 4.853, 6.212], [3.001, 4.612, 5.701], [4.948, 2.916, 12.699], [8.394, 4.509, 5.197], [8.338, 4.94, 8.446], [3.43, 1.327, 7.396], [1.965, 6.646, 8.681], [0.536, 7.417, 8.738], [6.046, 8.942, 10.984], [4.382, 4.26, 7.999], [9.2, 4.035, 9.525], [0.031, 8.687, 7.868], [7.431, 8.528, 7.444], [2.624, 9.738, 9.686], [3.006, 9.794, 12.426], [0.322, 3.511, 14.855], [0.649, 3.451, 6.119], [0.347, 5.81, 5.408], [4.716, 8.037, 10.621], [4.195, 2.248, 6.308], [9.213, 5.822, 5.723], [9.158, 5.789, 7.35], [5.564, 4.08, 11.718], [9.852, 1.128, 5.875], [2.999, 7.037, 12.496], [2.167, 2.994, 11.266], [8.248, 0.815, 6.048], [3.086, 7.684, 8.063], [8.273, 8.459, 6.028], [10.147, 2.132, 8.151], [10.063, 4.501, 15.959], [4.316, 3.356, 9.336], [3.798, 1.894, 8.868], [9.923, 0.528, 11.82], [0.687, 10.428, 11.031], [4.852, 5.531, 11.516], [9.097, 1.066, 21.537], [5.173, 9.903, 22.238], [7.383, 4.814, 18.189], [3.899, 2.76, 23.436], [5.372, 6.224, 21.925], [4.336, 8.698, 17.526], [9.437, 7.903, 21.081], [3.46, 4.511, 19.297], [10.417, 2.538, 19.771], [4.347, 4.057, 17.626], [9.748, 5.765, 19.586], [2.792, 7.786, 23.182], [9.536, 7.514, 17.777], [1.005, 4.436, 21.742], [5.266, 2.69, 21.895], [7.726, 1.024, 23.073], [0.335, 6.432, 21.725], [2.648, 9.809, 15.093], [7.649, 2.259, 19.121], [6.042, 3.13, 17.998], [2.552, 4.439, 23.045], [3.353, 9.741, 23.63], [8.876, 3.878, 21.281], [7.11, 6.873, 20.921], [10.434, 2.634, 22.002], [0.959, 2.471, 18.14], [5.972, 8.172, 22.727], [6.821, 6.011, 23.423], [3.759, 4.343, 21.4], [6.287, 4.409, 21.518], [2.774, 9.635, 19.588], [8.686, 9.544, 23.036], [1.098, 8.381, 22.272], [0.837, 6.406, 18.157], [0.06, 10.195, 19.514], [3.899, 0.676, 19.465], [8.894, 3.879, 19.27], [7.948, 7.645, 22.597], [6.698, 2.675, 16.264], [9.095, 2.693, 23.555], [8.602, 4.851, 15.343], [1.422, 2.769, 23.607], [1.523, 6.195, 23.486], [1.076, 0.777, 22.067], [5.418, 9.713, 20.148], [6.136, 9.043, 16.604], [7.73, 1.586, 13.979], [1.398, 8.365, 17.549], [10.184, 9.874, 21.474], [3.826, 7.813, 21.524], [2.686, 2.112, 18.898], [6.972, 0.366, 19.393], [6.11, 0.08, 23.813], [7.154, 6.078, 16.299], [5.628, 10.492, 15.164], [1.54, 4.398, 18.548], [2.999, 6.303, 17.812], [3.469, 7.769, 19.386], [0.965, 0.386, 14.744], [8.143, 9.302, 19.398], [7.859, 4.337, 22.92], [5.443, 5.556, 15.808], [6.39, 0.962, 21.509], [7.644, 10.41, 17.09], [9.835, 3.6, 17.335], [6.62, 2.776, 23.403], [9.251, 6.069, 22.933], [3.776, 0.964, 21.559], [3.978, 6.052, 23.444], [8.183, 7.268, 19.308], [2.652, 1.16, 23.206], [4.979, 2.732, 19.834], [9.632, 9.706, 15.077], [2.375, 1.864, 14.422], [10.463, 1.354, 13.128], [8.721, 3.227, 13.332], [4.646, 6.138, 19.839], [3.653, 5.652, 16.096], [6.782, 7.445, 17.871], [3.093, 7.277, 15.203], [8.328, 6.302, 11.577], [0.468, 5.749, 16.298], [7.02, 7.888, 11.72], [1.743, 6.792, 20.039], [0.644, 0.974, 16.686], [0.808, 9.023, 13.526], [9.636, 4.691, 12.364], [5.463, 0.876, 18.126], [7.102, 1.068, 15.622], [9.948, 9.641, 17.63], [2.536, 8.29, 13.654], [2.846, 8.57, 16.459], [4.567, 0.873, 13.305], [2.789, 4.358, 15.193]]}, "structure_after_r2SCAN": {"cell_angstrom": [10.5, 10.5, 29.0], "elements": "O O O Si O O O Si Si Si O O O O Si O O O O O O O O O O Si Si O O O Si Si O Si O O Si O O O Si Si Si O Si O O Si O O O O O O O O Si O Si O O Si Si O Si O Si Si O Si O O O Hf O O Hf O O Hf O O O Hf O O Hf Hf Hf O O Hf Hf O O O Hf Hf O O O O O O O Hf O Hf Hf Hf O O O O O O O Hf O O Hf O O Hf O Hf O O O Hf Hf O Hf O O O O O O O O Hf Hf O O O O Ce O Ga O O Ce O O O O O O O Ga Ce Ga Ga Ce O", "tags": "1001110110101101100000101001101011100010000010100111001000101100001101112212211111121222211122112122221221111212122211112211211111112121122221211111111111111111111111", "positions_angstrom": [[6.9, 9.634, 9.731], [8.244, 7.063, 5.187], [1.873, 1.411, 7.006], [1.826, 3.552, 14.189], [6.8, 8.043, 15.176], [2.61, 6.348, 10.106], [1.326, 9.439, 7.275], [3.813, 6.808, 11.133], [9.906, 2.632, 9.655], [7.905, 9.722, 8.482], [9.125, 7.412, 13.384], [9.821, 8.393, 6.465], [5.526, 10.287, 11.84], [1.856, 3.822, 12.593], [4.308, 3.884, 6.395], [2.736, 1.526, 11.373], [5.659, 3.414, 10.21], [9.495, 9.501, 8.812], [7.973, 9.884, 5.272], [5.726, 4.216, 5.672], [7.394, 2.097, 5.539], [3.8, 10.243, 7.5], [9.113, 1.624, 10.727], [7.485, 3.846, 7.589], [7.666, 5.999, 9.466], [7.238, 3.66, 5.976], [0.405, 1.994, 6.756], [0.803, 2.88, 10.366], [6.999, 4.494, 12.257], [1.698, 5.361, 7.742], [9.593, 8.907, 13.601], [2.68, 9.256, 8.123], [3.155, 3.872, 10.318], [2.232, 10.475, 11.056], [8.998, 9.83, 12.342], [7.784, 0.582, 7.602], [1.443, 4.853, 6.212], [3.001, 4.612, 5.701], [4.829, 3.016, 12.666], [8.394, 4.509, 5.197], [8.338, 4.94, 8.446], [3.43, 1.327, 7.396], [1.965, 6.646, 8.681], [0.536, 7.417, 8.738], [5.994, 8.991, 10.955], [4.382, 4.26, 7.999], [9.187, 4.047, 9.511], [0.031, 8.687, 7.868], [7.431, 8.528, 7.444], [2.6, 9.762, 9.672], [2.923, 9.86, 12.386], [0.21, 3.639, 14.719], [0.649, 3.451, 6.119], [0.347, 5.81, 5.408], [4.693, 8.071, 10.536], [4.195, 2.248, 6.308], [9.213, 5.822, 5.723], [9.158, 5.789, 7.35], [5.518, 4.135, 11.694], [9.852, 1.128, 5.875], [3.016, 7.117, 12.459], [2.128, 3.054, 11.215], [8.248, 0.815, 6.048], [3.086, 7.684, 8.063], [8.273, 8.459, 6.028], [10.147, 2.132, 8.151], [9.918, 4.66, 15.769], [4.311, 3.357, 9.325], [3.798, 1.894, 8.868], [9.863, 0.558, 11.762], [0.631, 10.472, 10.968], [4.832, 5.581, 11.452], [8.866, 1.32, 21.346], [4.942, 10.157, 22.047], [7.223, 5.001, 17.949], [3.668, 3.014, 23.244], [5.142, 6.477, 21.734], [4.189, 8.906, 17.416], [9.211, 8.158, 20.882], [3.297, 4.732, 19.12], [10.245, 2.784, 19.619], [4.21, 4.365, 17.408], [9.539, 5.977, 19.415], [2.562, 8.04, 22.991], [9.342, 7.695, 17.59], [0.774, 4.69, 21.551], [5.036, 2.944, 21.704], [7.496, 1.277, 22.882], [0.104, 6.686, 21.534], [2.588, 9.951, 15.011], [7.451, 2.493, 18.945], [5.864, 3.336, 17.777], [2.322, 4.693, 22.854], [3.123, 9.995, 23.439], [8.632, 4.112, 21.083], [6.885, 7.121, 20.73], [10.203, 2.888, 21.811], [0.766, 2.658, 17.988], [5.741, 8.426, 22.536], [6.59, 6.265, 23.232], [3.528, 4.597, 21.208], [6.056, 4.663, 21.327], [2.567, 9.88, 19.404], [8.456, 9.798, 22.844], [0.867, 8.635, 22.081], [0.643, 6.588, 17.98], [-0.183, 10.486, 19.322], [3.71, 0.894, 19.269], [8.703, 4.094, 19.078], [7.717, 7.899, 22.406], [6.484, 2.846, 16.034], [8.864, 2.947, 23.364], [8.465, 4.97, 15.124], [1.191, 3.023, 23.416], [1.292, 6.449, 23.295], [0.846, 1.031, 21.876], [5.23, 9.963, 19.97], [5.992, 9.198, 16.472], [7.639, 1.616, 13.815], [1.21, 8.553, 17.384], [9.953, 10.127, 21.283], [3.595, 8.067, 21.333], [2.542, 2.305, 18.589], [6.799, 0.6, 19.242], [5.879, 0.334, 23.622], [7.046, 6.268, 16.056], [5.476, 10.651, 15.036], [1.374, 4.589, 18.375], [2.805, 6.532, 17.658], [3.24, 7.998, 19.23], [0.904, 0.493, 14.663], [7.92, 9.501, 19.183], [7.628, 4.591, 22.729], [5.362, 5.71, 15.547], [6.159, 1.216, 21.318], [7.487, 10.603, 16.915], [9.668, 3.771, 17.146], [6.389, 3.03, 23.212], [9.02, 6.323, 22.742], [3.545, 1.218, 21.368], [3.747, 6.305, 23.253], [7.983, 7.47, 19.128], [2.421, 1.414, 23.015], [4.753, 3.028, 19.619], [9.548, 9.802, 15.013], [2.271, 1.987, 14.344], [10.403, 1.412, 13.045], [8.672, 3.276, 13.205], [4.44, 6.378, 19.66], [3.583, 5.753, 16.006], [6.619, 7.595, 17.654], [3.018, 7.394, 15.118], [8.248, 6.371, 11.565], [0.286, 5.927, 16.12], [6.929, 7.963, 11.765], [1.507, 7.028, 19.864], [0.463, 1.134, 16.544], [0.735, 9.075, 13.485], [9.568, 4.761, 12.234], [5.312, 1.128, 17.967], [6.97, 1.235, 15.459], [9.753, 9.814, 17.436], [2.468, 8.361, 13.584], [2.71, 8.684, 16.357], [4.46, 0.954, 13.228], [2.647, 4.499, 15.111]]}, "run_times": ["melt and quench of 2 cells with the learned potential PET-MAD, 64 runs (166 atoms): 2,570 to 5,156 s each on 4 vCPUs (AMD EPYC, Intel Xeon).", "r²SCAN relaxation, 128 runs (166 atoms): 388 to 4,850 s each on 16 vCPUs (AMD EPYC, Intel Xeon).", "HSE06 single point, 4 runs (166 atoms): 879 to 1,239 s each on 16 vCPUs (AMD EPYC, Intel Xeon)."]}